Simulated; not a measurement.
{"formula": "Bi4GeSe7", "space_group": "P-3m1", "property": "relaxed structure and formation energy", "method": {"name": "r²SCAN+rVV10", "program": "dft", "known_error": "On layered crystals in our tests, it missed measured formation enthalpies by 0.08 eV per atom and volumes by 1.9% on average. Its competing phases and elements may have used any of our builds. Put on one zero, their energies agreed within 0.13 meV per atom in nine of ten, but about one magnetic run in fifty ended in another state."}, "notes": ["A learned potential took the relaxation's first steps, and DFT finished it. No distortion of lower symmetry was looked for, except any that an order of spins or orbitals brings, so the crystal may be unstable against one.", "The values with spin–orbit coupling rest on a further run, with no atom moved. All the others leave it out. In our tests on four compounds of Pb, formation energies lay 0.12 eV per atom below measured enthalpies on average without the coupling, and 0.03 below with it.", "The hull is built from a list of measured and predicted phases of these elements, in the same method. Most of those were relaxed by a learned potential and then loosely by DFT, which in a few left the potential's cell as it was.", "Without spin–orbit coupling, which lowers free atoms of Tl, Pb, Bi and Po, the cohesive energy is too high.", "A label such as Bi1 counts that element's sites, in the structure's order.", "The formation energy is relative to rhombohedral Bi, diamond Ge and trigonal Se.", "Our list of phases has no other structure of this formula, so none was compared.", "Its two gaps alone don't show whether spin–orbit coupling has inverted the bands.", "Without spin–orbit coupling, the gap in r²SCAN+rVV10 of a compound of Pb, Bi or Po can be far wider than the real one, as it is in PbTe and Bi₂Te₃.", "With spin–orbit coupling a gap in r²SCAN+rVV10 is usually too narrow, unless the bands are inverted, so it needn't be nearer the real one than the gap without."], "caution": "Some of these results are doubtful; see the notes after them.", "values": {"formation_energy_eV_per_atom": -0.389, "energy_above_hull_meV_per_atom": 16, "cohesive_energy_eV_per_atom": 3.15, "band_gap_eV": 0.65, "gap_is_direct": true, "least_direct_gap_eV": 0.65, "density_g_per_cm3": 7.25, "volume_Å3_per_atom": 27.88, "magnetic_order": "none", "formation_energy_with_spin_orbit_eV_per_atom": -0.305, "band_gap_with_spin_orbit_eV": 0.11, "least_direct_gap_with_spin_orbit_eV": 0.11, "dimensions_of_bonding": 2, "is_polar": false, "nearest_neighbours_Å": {"Ge–Se": 2.84, "Bi–Se": 2.85}, "neighbours": {"Bi1 and Bi2": "6 Se at 2.85 to 3.08 Å [BiSe₆ octahedron, angles 84 to 93°]", "Ge": "6 Se at 2.84 Å [GeSe₆ octahedron]", "Se1": "6 Bi at 3.07 Å", "Se2 and Se3": "3 Bi at 2.85 Å", "Se4": "3 Ge at 2.84 Å and 3 Bi at 3.08 Å"}, "lowest_mixture_of_other_formulas": [{"formula": "Bi2Se3", "space_group": "R-3m", "share_of_atoms": 0.833, "formation_energy_eV_per_atom": -0.439, "structure_is_from": "the Materials Project"}, {"formula": "GeSe", "space_group": "R-3m", "share_of_atoms": 0.167, "formation_energy_eV_per_atom": -0.242, "structure_is_from": "Alexandria"}], "energy_above_that_mixture_meV_per_atom": 16}, "structure": {"cell": {"a": 4.114, "c": 22.826}, "sites": [["Bi", "2d", "1/3", "2/3", 0.1542], ["Bi", "2d", "1/3", "2/3", 0.4147], ["Ge", "1a", 0, 0, 0], ["Se", "1b", 0, 0, 0.5], ["Se", "2c", 0, 0, 0.2228], ["Se", "2d", "1/3", "2/3", 0.654], ["Se", "2d", "1/3", "2/3", 0.9321]], "relaxed_in": "r²SCAN+rVV10", "before_relaxation": {"source": "a calculated one from the Alexandria database", "space_group": "P-3m1", "cell": {"a": 4.158, "c": 23.881}, "sites": [["Bi", "2d", "1/3", "2/3", 0.1491], ["Bi", "2d", "1/3", "2/3", 0.4181], ["Ge", "1a", 0, 0, 0], ["Se", "1b", 0, 0, 0.5], ["Se", "2c", 0, 0, 0.2152], ["Se", "2d", "1/3", "2/3", 0.6482], ["Se", "2d", "1/3", "2/3", 0.934]]}}, "notes_on_the_results": {"notes": ["With a gap as narrow as this crystal's, r²SCAN+rVV10 can put the wrong valley lowest, as it does in Ge.", "Through its 6 Se, Bi1 shares edges with 6 Bi and 3 Ge, and corners with 3 Ge. Through its 6 Se, Bi2 shares edges with 9 Bi, and corners with 3 Bi (Bi–Se–Bi 180°). Through its 6 Se, Ge shares edges with 6 Bi and 6 Ge, and corners with 6 Bi.", "The strongest bonds, judged by their lengths, form layers, and the shortest contact between those is Se–Se at 3.68 Å.", "The GeSe in the mixture lies 29 meV per atom below a measured form, which is in space group Pnma (COD 1528768).", "The relaxed crystal is itself among the listed phases, one built by analogy with a form of Bi₄GeTe₇.", "No moments survive from a start with parallel spins.", "The band gap is direct, at A."]}, "run_times": {"relaxation_and_ground_state": ["The learned potential PET-MAD, first guess at the structure, which DFT may not use (12 atoms): 16 s on 4 vCPUs (AMD EPYC).", "r²SCAN+rVV10 single point, 2 runs (12 atoms, 36 k-points): 8 s and 13 s (spin-polarised) on 4 vCPUs (Intel Xeon 6975P-C).", "r²SCAN+rVV10 relaxation (12 atoms, 98 k-points, 8 steps): 21 s on 16 vCPUs (Intel Xeon).", "r²SCAN+rVV10 relaxation (12 atoms, 144 k-points, 4 steps): 24 s on 4 vCPUs (Intel Xeon Platinum 8488C).", "r²SCAN+rVV10 single point with band energies, 2 runs (12 atoms, 144 k-points): 15 s (bands at 8 k-points) and 24 s (bands at 71 k-points) on 4 vCPUs (Intel Xeon 6975P-C).", "r²SCAN+rVV10+SOC single point with band energies (12 atoms, 36 k-points, bands at 8 k-points): 54 s on 4 vCPUs (Intel Xeon Platinum 8488C).", "r²SCAN+rVV10+SOC single point with band energies (12 atoms, 36 k-points, with a search for the band edges over many further k-points): 17 s on 16 vCPUs (AMD EPYC).", "Together these used 20 vCPU-minutes."]}}